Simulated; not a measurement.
{"material": "amorphous SiO₂/largely crystalline HfO₂ with an oxide layer of Y, at 10.9×10¹⁴ cations/cm²", "family": "thinner and thicker dipole layers between amorphous silica and largely crystalline hafnia", "design": {"dopant": "Y", "codopant": null, "share": 50, "cations": 12}, "added_cations_1e14_per_cm2": {"Y": 10.88}, "method": "Learned potentials made this structure. NEP89 quenched the two films, and PET-MAD relaxed them, and then, with every mass set to 25 u, melted the middle of the stack at 5000 K, held it at 3200 K for 4.5 ps, cooled it to 1400 K in 9 ps and then to 100 K, and relaxed it. r²SCAN at 500 eV (PAW, Γ point, dipole correction) then relaxed it for up to 12 steps, towards 0.12 eV/Å. Atoms tagged 0 stayed where the potentials put them, and those tagged 2 moved as one body. The undoped stacks' and crystalline oxides' values were calculated beforehand in the DFT code, with the same PAW files. A threshold shift is the vacuum step of a blank, which is the same stack with a layer of HfO₂, less this stack's. The blank's layer has as many cations as this one. What HSE06 adds to the blank is taken from a blank with eight. No cell was tested for whether bonds still join the silica to the hafnia.", "check_against_measurements": "At this dose the method failed its check. With La, Al and Y, mean shifts from the blank were 0.37 V off, where predicting no shift gives 0.29, though the three came out in the measured order. From the stack with no layer, which wasn't the check's zero, they were 0.20 V off. The measured values were interpolated or scaled from other doses, and the other elements and quantities are unchecked at this one. Measured with Y alone, in other stacks: −0.14 V for 0.1 nm of its oxide, and −0.22 V for 0.7 nm (Zheng et al., IEEE Transactions on Electron Devices, 2022).", "limits": "There is no silicon channel, gate metal or fixed charge, and the layer was put at the interface by hand. The potentials have no explicit long-range electrostatics. PET-MAD's energies favour large dipoles more than r²SCAN's do, so it probably exaggerates differences between layers. The slab's free faces can set its gap. The melt's height is fixed by an assumed volume for each oxide, which the added thickness mostly repeats.", "note": "This is one small glass. Its step scatters from glass to glass by 0.6 to 1.2 V, depending on the layer, so only the mean of many is a prediction. A state's shares are as the DFT code divides it among the atoms, and another division would give other shares.", "zero_of_the_shifts": "The blank only adds HfO₂ to HfO₂, which should shift nothing, yet its vacuum step lies 0.41 ± 0.05 V from that of the stack with no layer, for an unknown cause. So the zero of these shifts is unsure by about that much, and those from the blank were mostly more negative than the measured ones.", "threshold_shift_of_all_cells_V": {"mean": -0.667, "standard_error": 0.079, "cells": 128, "mean_from_the_stack_with_no_layer": -0.257}, "r2SCAN": {"vacuum_step_hafnia_less_silica_eV": -0.727, "slab_gap_eV": 4.329, "highest_filled_state_shares": {"O": 0.95, "Si": 0.0, "Hf": 0.01, "Y": 0.04}, "lowest_empty_state_shares": {"O": 0.61, "Si": 0.13, "Hf": 0.02, "Y": 0.24}, "threshold_shift_V": -1.819, "largest_force_left_eV_per_angstrom": 0.11, "dopants": {"Y": {"effective_coordination_number": 5.17, "oxygen_bond_angstrom": 2.263, "share_of_its_oxygens_on_Si": 0.39, "share_of_its_oxygens_on_Hf": 0.47}}, "Si_O_Si_bridges": 42, "oxygens_on_one_Si": 12, "O_O_bonds": 0}, "structure_from_the_learned_potentials": {"cell_angstrom": [10.5, 10.5, 31.0], "elements": "O O Si O O O O Si Si O O Si O O O Si O O Si Si Si O O Si O O O Si O O Si Si O O O O O Si Si O O O Si Si O O Si O O Si O O O O O O O O O Si O Si Si O O O O Si Si O O Si Hf O O O Hf Hf O O O Hf O Hf O Hf Hf O O Hf Hf O O O O Hf O O O O Hf Hf O Hf Hf O O O O O O O O O Hf Hf Hf Hf O O O O O Hf O O Hf O O O O Hf O O O Hf Hf O O O Hf O O O Y O Y Y O O O Y Y O O O O O Y O Y O O Y O O Y O Y O O O Y Y", "tags": "100010111010110001101101111100110011101101010001000101011110010100001000112212121111212222222122211212122112112211121222122111111112122211221221111111111111111111111111111111", "positions_angstrom": [[10.314, 3.231, 10.078], [0.514, 7.755, 8.252], [7.578, 5.099, 6.29], [5.448, 2.96, 7.644], [10.203, 7.138, 13.493], [6.96, 9.418, 6.073], [2.004, 8.11, 14.415], [10.28, 4.591, 10.976], [3.209, 0.178, 9.788], [1.35, 4.02, 5.706], [0.662, 9.487, 12.538], [0.034, 3.964, 6.69], [2.184, 0.57, 11.04], [7.453, 2.393, 17.918], [3.249, 5.728, 5.936], [6.077, 6.374, 8.544], [7.47, 6.648, 5.716], [9.999, 5.946, 10.094], [9.363, 1.885, 10.104], [3.808, 7.034, 6.7], [6.337, 2.725, 10.708], [7.864, 2.548, 10.093], [5.039, 7.69, 5.871], [7.584, 4.612, 12.758], [1.263, 4.788, 11.684], [9.941, 1.068, 11.414], [5.885, 1.21, 10.911], [5.377, 6.48, 11.603], [6.71, 7.757, 7.977], [0.316, 5.029, 7.882], [6.123, 10.377, 9.961], [0.895, 0.543, 12.092], [4.504, 6.445, 8.074], [2.979, 3.756, 7.777], [8.028, 4.533, 14.294], [4.57, 9.814, 10.023], [9.069, 4.495, 12.038], [4.164, 3.02, 8.601], [4.531, 4.678, 15.802], [5.852, 3.686, 16.114], [4.05, 3.232, 5.453], [2.047, 6.103, 9.596], [5.555, 2.891, 6.038], [1.029, 7.992, 13.102], [9.461, 0.794, 8.884], [3.743, 1.508, 9.01], [9.966, 0.881, 7.355], [7.144, 9.433, 10.734], [0.534, 10.145, 7.042], [2.902, 4.169, 6.186], [2.411, 9.718, 8.781], [6.063, 6.374, 10.136], [6.595, 4.036, 5.526], [6.625, 3.438, 12.16], [0.008, 2.388, 7.078], [7.274, 1.404, 15.513], [5.188, 7.894, 12.341], [3.927, 5.688, 11.537], [1.941, 7.318, 11.936], [0.559, 6.25, 8.893], [9.084, 4.483, 6.124], [6.455, 2.223, 16.618], [1.488, 8.949, 7.696], [5.078, 3.518, 9.953], [8.576, 0.774, 6.544], [6.12, 1.372, 5.863], [6.996, 5.216, 7.826], [7.029, 0.372, 6.799], [2.345, 5.95, 11.194], [2.605, 8.134, 6.81], [6.599, 0.377, 8.423], [6.583, 7.89, 6.353], [1.668, 1.94, 20.059], [0.238, 2.048, 21.629], [6.481, 5.51, 25.539], [1.562, 0.262, 23.733], [4.335, 3.755, 21.452], [2.673, 9.009, 24.014], [2.996, 3.718, 19.909], [9.339, 3.76, 23.534], [7.509, 5.777, 18.102], [9.068, 7.162, 18.108], [8.196, 9.048, 21.85], [9.611, 3.736, 21.436], [4.039, 2.012, 25.503], [1.644, 9.024, 20.003], [0.087, 0.258, 25.12], [4.092, 0.262, 23.539], [9.288, 2.011, 25.494], [2.676, 2.011, 24.023], [7.923, 5.509, 24.011], [9.286, 5.514, 25.49], [6.483, 9.005, 25.539], [5.485, 8.98, 21.552], [1.23, 2.01, 25.547], [5.338, 0.256, 25.124], [4.09, 3.759, 23.539], [0.232, 8.963, 21.568], [8.232, 0.278, 19.926], [6.808, 3.757, 23.732], [4.275, 7.266, 21.384], [5.336, 7.257, 25.117], [2.585, 0.19, 15.753], [5.337, 3.758, 25.124], [7.925, 2.009, 24.016], [8.255, 3.776, 19.92], [7.416, 8.63, 18.013], [1.559, 3.76, 23.733], [2.96, 5.503, 21.866], [2.949, 9.04, 21.846], [9.337, 7.258, 23.528], [6.809, 0.258, 23.729], [0.166, 5.509, 21.532], [1.781, 9.123, 17.99], [6.957, 1.966, 20.104], [0.084, 3.76, 25.122], [6.971, 9.087, 20.113], [2.673, 5.511, 24.017], [1.229, 5.512, 25.541], [9.341, 0.263, 23.532], [5.658, 7.22, 19.701], [4.087, 7.257, 23.533], [6.482, 2.006, 25.543], [4.352, 0.227, 21.41], [0.344, 3.579, 19.56], [8.182, 7.252, 20.07], [9.621, 0.268, 21.408], [8.182, 2.026, 21.825], [2.938, 1.97, 21.808], [8.153, 5.459, 21.876], [2.909, 7.347, 19.899], [0.084, 7.259, 25.114], [5.49, 2.001, 21.572], [1.556, 7.26, 23.722], [4.039, 9.007, 25.489], [7.923, 9.008, 24.009], [6.944, 5.458, 20.175], [10.108, 0.534, 15.882], [6.807, 7.259, 23.722], [1.231, 9.006, 25.539], [9.61, 7.277, 21.474], [9.288, 9.01, 25.484], [4.037, 5.512, 25.494], [5.665, 3.714, 19.706], [9.798, 5.538, 15.047], [0.161, 7.354, 19.516], [7.905, 9.663, 15.878], [1.676, 2.094, 15.626], [6.756, 5.988, 12.458], [5.125, 1.491, 17.212], [0.476, 0.297, 19.844], [0.916, 9.297, 16.038], [3.636, 10.346, 17.586], [10.248, 3.379, 15.664], [3.294, 3.632, 15.688], [8.464, 10.143, 13.779], [4.309, 5.325, 17.33], [0.952, 1.488, 13.416], [7.5, 8.587, 12.689], [5.455, 5.497, 21.571], [4.397, 8.012, 14.482], [9.494, 8.047, 16.341], [5.727, 0.25, 19.737], [9.385, 3.587, 17.856], [6.59, 8.4, 14.73], [10.014, 5.571, 17.26], [5.688, 7.08, 17.514], [4.516, 8.604, 16.623], [9.201, 1.622, 14.261], [4.762, 5.914, 14.839], [2.208, 2.02, 17.964], [3.048, 0.2, 19.84], [1.664, 5.541, 20.005], [4.038, 3.258, 18.054]]}, "structure_after_r2SCAN": {"cell_angstrom": [10.5, 10.5, 31.0], "elements": "O O Si O O O O Si Si O O Si O O O Si O O Si Si Si O O Si O O O Si O O Si Si O O O O O Si Si O O O Si Si O O Si O O Si O O O O O O O O O Si O Si Si O O O O Si Si O O Si Hf O O O Hf Hf O O O Hf O Hf O Hf Hf O O Hf Hf O O O O Hf O O O O Hf Hf O Hf Hf O O O O O O O O O Hf Hf Hf Hf O O O O O Hf O O Hf O O O O Hf O O O Hf Hf O O O Hf O O O Y O Y Y O O O Y Y O O O O O Y O Y O O Y O O Y O Y O O O Y Y", "tags": "100010111010110001101101111100110011101101010001000101011110010100001000112212121111212222222122211212122112112211121222122111111112122211221221111111111111111111111111111111", "positions_angstrom": [[10.299, 3.246, 10.09], [0.514, 7.755, 8.252], [7.578, 5.099, 6.29], [5.448, 2.96, 7.644], [9.827, 7.261, 12.936], [6.96, 9.418, 6.073], [1.594, 7.771, 14.207], [10.234, 4.614, 10.98], [3.222, 0.178, 9.762], [1.35, 4.02, 5.706], [0.659, 9.571, 12.494], [0.034, 3.964, 6.69], [2.164, 0.596, 10.961], [7.129, 2.46, 17.323], [3.249, 5.728, 5.936], [6.077, 6.374, 8.544], [7.47, 6.648, 5.716], [9.975, 5.952, 10.072], [9.32, 1.918, 10.061], [3.808, 7.034, 6.7], [6.333, 2.734, 10.72], [7.842, 2.606, 10.041], [5.039, 7.69, 5.871], [7.531, 4.69, 12.78], [1.199, 4.853, 11.72], [9.845, 1.057, 11.356], [5.951, 1.199, 10.925], [5.291, 6.499, 11.565], [6.71, 7.757, 7.977], [0.316, 5.029, 7.882], [6.145, 10.362, 9.96], [0.86, 0.59, 11.956], [4.504, 6.445, 8.074], [2.979, 3.756, 7.777], [7.985, 4.841, 14.297], [4.578, 9.836, 10.026], [9.043, 4.499, 12.07], [4.164, 3.02, 8.601], [4.27, 4.823, 15.333], [5.574, 3.757, 15.444], [4.05, 3.232, 5.453], [2.045, 6.015, 9.538], [5.555, 2.891, 6.038], [0.777, 7.975, 12.807], [9.461, 0.794, 8.884], [3.743, 1.508, 9.01], [9.966, 0.881, 7.355], [7.162, 9.377, 10.664], [0.534, 10.145, 7.042], [2.902, 4.169, 6.186], [2.411, 9.718, 8.781], [6.023, 6.323, 10.123], [6.595, 4.036, 5.526], [6.658, 3.441, 12.177], [0.008, 2.388, 7.078], [7.098, 1.529, 14.923], [5.095, 7.953, 12.176], [3.847, 5.695, 11.522], [1.81, 7.411, 11.678], [0.559, 6.25, 8.893], [9.084, 4.483, 6.124], [6.186, 2.313, 15.983], [1.488, 8.949, 7.696], [5.063, 3.502, 9.967], [8.576, 0.774, 6.544], [6.12, 1.372, 5.863], [6.996, 5.216, 7.826], [7.029, 0.372, 6.799], [2.294, 5.968, 11.142], [2.605, 8.134, 6.81], [6.599, 0.377, 8.423], [6.583, 7.89, 6.353], [1.396, 1.948, 19.509], [-0.036, 2.055, 21.072], [6.199, 5.506, 24.955], [1.28, 0.258, 23.149], [4.047, 3.774, 20.882], [2.391, 9.005, 23.431], [2.719, 3.73, 19.331], [9.057, 3.757, 22.951], [7.471, 5.709, 17.52], [8.93, 7.183, 17.596], [7.913, 9.049, 21.262], [9.342, 3.735, 20.852], [3.757, 2.009, 24.919], [1.393, 9.038, 19.511], [-0.195, 0.255, 24.536], [3.81, 0.259, 22.955], [9.006, 2.008, 24.91], [2.394, 2.008, 23.44], [7.641, 5.506, 23.427], [9.004, 5.511, 24.906], [6.201, 9.001, 24.956], [5.205, 8.968, 20.959], [0.948, 2.006, 24.963], [5.056, 0.253, 24.54], [3.808, 3.755, 22.956], [-0.043, 8.99, 21.055], [7.95, 0.282, 19.328], [6.527, 3.754, 23.148], [4.016, 7.247, 20.784], [5.054, 7.253, 24.534], [2.486, 0.083, 15.177], [5.055, 3.754, 24.541], [7.643, 2.005, 23.433], [7.968, 3.758, 19.358], [7.246, 8.631, 17.502], [1.278, 3.756, 23.15], [2.689, 5.493, 21.272], [2.682, 9.032, 21.284], [9.055, 7.255, 22.944], [6.527, 0.255, 23.146], [-0.108, 5.509, 20.91], [1.568, 9.19, 17.508], [6.687, 1.963, 19.529], [-0.198, 3.756, 24.539], [6.695, 9.057, 19.539], [2.391, 5.508, 23.433], [0.947, 5.509, 24.957], [9.059, 0.26, 22.948], [5.46, 7.204, 19.078], [3.805, 7.254, 22.949], [6.2, 2.002, 24.96], [4.098, 0.228, 20.851], [0.052, 3.559, 18.969], [7.956, 7.24, 19.504], [9.336, 0.278, 20.829], [7.905, 2.014, 21.244], [2.666, 1.996, 21.243], [7.877, 5.459, 21.296], [2.643, 7.344, 19.338], [-0.198, 7.256, 24.531], [5.218, 1.991, 20.98], [1.274, 7.256, 23.139], [3.758, 9.004, 24.906], [7.641, 9.005, 23.425], [6.682, 5.476, 19.606], [9.953, 0.652, 15.559], [6.525, 7.255, 23.138], [0.949, 9.003, 24.956], [9.36, 7.29, 20.921], [9.006, 9.007, 24.901], [3.756, 5.509, 24.911], [5.399, 3.725, 19.163], [10.001, 5.601, 14.652], [-0.057, 7.426, 19.006], [7.756, 9.833, 15.62], [1.531, 2.115, 15.268], [6.648, 6.003, 12.418], [4.863, 1.541, 16.526], [0.204, 0.301, 19.294], [0.706, 9.36, 15.609], [3.45, 10.387, 17.162], [10.148, 3.428, 15.206], [2.984, 3.84, 15.247], [8.415, 10.096, 13.548], [4.222, 5.371, 16.9], [0.907, 1.626, 13.169], [7.508, 8.459, 12.604], [5.193, 5.507, 20.998], [4.078, 8.317, 14.183], [9.319, 8.118, 15.872], [5.43, 0.236, 19.11], [9.028, 3.753, 17.286], [6.384, 8.46, 14.604], [10.052, 5.656, 16.835], [5.671, 7.111, 16.74], [4.244, 8.589, 16.297], [9.1, 1.638, 13.856], [4.518, 6.152, 14.49], [2.083, 1.964, 17.45], [2.769, 0.217, 19.341], [1.377, 5.546, 19.363], [3.861, 3.306, 17.537]]}, "run_times": ["melt and quench of 2 cells with the learned potential PET-MAD, 64 runs (174 atoms): 2,222 to 5,512 s each on 4 vCPUs (AMD EPYC, Intel Xeon).", "r²SCAN relaxation, 128 runs (174 atoms): 111 to 937 s each on 16 vCPUs (AMD EPYC, Intel Xeon).", "HSE06 single point, 4 runs (174 atoms): 446 to 554 s each on 16 vCPUs (AMD EPYC)."]}